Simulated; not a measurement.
{"formula": "LaRh2Zn2", "space_group": "I4/mmm", "property": "Bader charges", "method": {"name": "r²SCAN, with Bader's analysis of the density", "program": "our DFT code", "known_error": "In our tests on over 100 crystals, our DFT code's and VASP's mean charges of an element differed by 0.01 e in the median, and by about 0.3 e at most, in perchlorates, where our DFT code's match a calculation with all the electrons."}, "notes": ["A Bader charge is not an oxidation state: in a salt it's usually smaller, and in an alloy it also counts how the atoms share the space.", "Our own script averages the atoms' charges, and gives any maximum of the density on a bond between two like atoms of a non-metal or metalloid to those atoms.", "Electrons between the atoms, as in an electride, count as an atom's unless the density has a maximum there."], "values": {"mean_charges_e": {"La": 1.6, "Rh": -0.82, "Zn": 0.02}, "mean_basin_volumes_Å3": {"La": 21.1, "Rh": 20.7, "Zn": 14.8}}, "structure": {"cell": {"a": 4.469, "c": 9.228}, "sites": [["La", "2a", 0, 0, 0], ["Rh", "4d", 0, 0.5, 0.25], ["Zn", "4e", 0, 0, 0.3671]], "relaxed_in": "r²SCAN", "starting_structure": "a calculated one from the Alexandria database"}, "ground_state": {"method": "r²SCAN", "program": "our DFT code", "energy_above_hull_meV_per_atom": 76, "magnetic_order": "none"}, "run_times": {"this_property": ["Our DFT code, r²SCAN single point with Bader charges (5 atoms, 972 k-points): 37 s on 4 vCPUs (Intel Xeon)."]}}